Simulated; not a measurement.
{"formula": "C6H7Br4NTi", "space_group": "P2_1/c", "property": "Bader charges", "method": {"name": "r²SCAN+rVV10, with Bader's analysis of the density", "program": "our DFT code", "known_error": "In our tests on over 100 crystals, our DFT code's and VASP's mean charges of an element differed by 0.01 e in the median, and by about 0.3 e at most, in perchlorates, where our DFT code's match a calculation with all the electrons."}, "notes": ["Sites are numbered by element in the order of the structure's list, and are given only where an element's atoms differ by 0.05 e or more.", "A Bader charge is not an oxidation state: in a salt it's usually smaller, and in an alloy it also counts how the atoms share the space.", "Our own script averages the atoms' charges, and gives any maximum of the density on a bond between two like atoms of a non-metal or metalloid to those atoms.", "The remaining notes are on the crystal's structure and ground state.", "In a crystal of molecules, the gap in r²SCAN+rVV10 was typically 35 to 45% narrower than by G₀W₀ in our tests."], "values": {"mean_charges_e": {"N": -1.39, "H": 0.08, "Ti": 1.93, "C": 0.16, "Br": -0.51}, "charges_of_unlike_sites_e": {"H1": 0.1, "H2": 0.07, "H3": 0.03, "H4": 0.06, "H5": 0.1, "H6": 0.09, "H7": 0.1, "C1": 0.51, "C2": -0.04, "C3": 0.0, "C4": -0.02, "C5": 0.49, "C6": -0.01, "Br1": -0.53, "Br2": -0.49, "Br3": -0.52, "Br4": -0.48}, "mean_basin_volumes_Å3": {"N": 12.1, "H": 6.3, "Ti": 9.4, "C": 10.7, "Br": 37.7}}, "structure": {"cell": {"a": 6.673, "b": 9.823, "c": 18.361, "beta": 109.35}, "sites": [["N", "4e", 0.2306, 0.1844, 0.3164], ["H", "4e", 0.0113, 0.1996, 0.1244], ["H", "4e", 0.0763, 0.6041, 0.7456], ["H", "4e", 0.1717, 0.7502, 0.2109], ["H", "4e", 0.2322, 0.7255, 0.8113], ["H", "4e", 0.3453, 0.0782, 0.1328], ["H", "4e", 0.3938, 0.5259, 0.2361], ["H", "4e", 0.479, 0.5993, 0.1205], ["Ti", "4e", 0.1722, 0.2327, 0.4222], ["C", "4e", 0.088, 0.2134, 0.2468], ["C", "4e", 0.109, 0.713, 0.7554], ["C", "4e", 0.1281, 0.1763, 0.1798], ["C", "4e", 0.3144, 0.1087, 0.1848], ["C", "4e", 0.4125, 0.1196, 0.3218], ["C", "4e", 0.4592, 0.0794, 0.2571], ["Br", "4e", 0.005, 0.0084, 0.3973], ["Br", "4e", 0.1124, 0.6724, 0.5441], ["Br", "4e", 0.3051, 0.0463, 0.8988], ["Br", "4e", 0.4489, 0.1788, 0.5362]], "relaxed_in": "r²SCAN+rVV10", "starting_structure": "a measured one from the Crystallography Open Database"}, "ground_state": {"method": "r²SCAN+rVV10", "program": "our DFT code", "energy_above_hull_meV_per_atom": 131, "magnetic_order": "none"}, "run_times": {"this_property": ["Our DFT code, r²SCAN+rVV10 single point with Bader charges (76 atoms, 36 k-points): 62 s on 16 vCPUs (Intel Xeon)."]}}